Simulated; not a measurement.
{"formula": "Rb2CO3", "space_group": "P2_1/c", "property": "spin–orbit splittings at the band edges", "method": {"name": "r²SCAN with spin–orbit coupling", "program": "dft", "known_error": "In our tests on 11 semiconductors with no atom heavier than tellurium, r²SCAN's split-off energies were typically 5% under the measured ones (in Carrier and Wei, arXiv:cond-mat/0403409), while its gaps are usually too narrow, and its spin splittings have had only one test against measurement (Sakano et al., arXiv:1205.3005)."}, "notes": ["The bands, and so the gap, were made self-consistent with spin–orbit coupling, with no atom moved.", "The crystal has an inversion, which with time reversal keeps every level twofold, so no band's spins are split.", "Coordinates of k are in the reciprocal axes of the conventional cell.", "The remaining notes are on the crystal's structure and ground state.", "The gap in r²SCAN is typically 20 to 30% too narrow, by our tests."], "values": {"r²SCAN_gap_without_the_coupling_eV": 4.16, "r²SCAN_gap_with_the_coupling_eV": 4.16, "valence_top_at": "near k = (0, 0, 0.25)", "conduction_bottom_at": "Γ", "valence_spin_splitting_meV": 0, "valence_spin_splitting_coefficient_α_eV_Å": 0, "conduction_spin_splitting_meV": 0, "conduction_spin_splitting_coefficient_α_eV_Å": 0}, "structure": {"cell": {"a": 5.866, "b": 10.044, "c": 7.399, "beta": 98.32}, "sites": [["Rb", "4e", 0.2371, 0.2258, 0.474], ["Rb", "4e", 0.2596, 0.5824, 0.3102], ["C", "4e", 0.2521, 0.5823, 0.7401], ["O", "4e", 0.089, 0.6332, 0.8177], ["O", "4e", 0.2379, 0.0397, 0.1826], ["O", "4e", 0.4301, 0.6528, 0.7164]], "relaxed_in": "r²SCAN", "starting_structure": "a measured one from the Crystallography Open Database"}, "ground_state": {"method": "r²SCAN", "program": "dft", "energy_above_hull_meV_per_atom": 0, "magnetic_order": "none"}, "notes_on_the_results": {"notes": ["Without the coupling, neither edge is a threefold level that lies clear of the other bands, so no split-off energy is given."]}, "run_times": {"this_property": ["r²SCAN+SOC single point with band energies (24 atoms, 24 k-points, with a search for the band edges over many further k-points): 16 s on 16 vCPUs (AMD EPYC)."]}}